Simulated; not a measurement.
{"formula": "Rb2AgAsS4", "space_group": "Fddd", "property": "spin–orbit splittings at the band edges", "method": {"name": "r²SCAN with spin–orbit coupling", "program": "dft", "known_error": "In our tests on 11 semiconductors with no atom heavier than tellurium, r²SCAN's split-off energies were typically 5% under the measured ones (in Carrier and Wei, arXiv:cond-mat/0403409), while its gaps are usually too narrow, and its spin splittings have had only one test against measurement (Sakano et al., arXiv:1205.3005)."}, "notes": ["The bands, and so the gap, were made self-consistent with spin–orbit coupling, with no atom moved.", "The crystal has an inversion, which with time reversal keeps every level twofold, so no band's spins are split.", "Coordinates of k are in the reciprocal axes of the conventional cell.", "The remaining notes are on the crystal's structure and ground state.", "r²SCAN+rVV10 puts Cu's and Ag's filled d levels too high, so such a compound's gap is typically 0.6 to 1.1 eV too narrow, and can close."], "caution": "The crystal's structure or ground state is in some doubt; see the notes after the results.", "structure": {"origin_choice": 2, "cell": {"a": 6.394, "b": 12.81, "c": 22.451}, "sites": [["Rb", "16g", 0.125, 0.125, 0.4422], ["Ag", "8a", 0.125, 0.125, 0.125], ["As", "8b", 0.125, 0.125, 0.625], ["S", "32h", 0.0754, 0.2781, 0.9309]], "relaxed_in": "r²SCAN+rVV10", "starting_structure": "a calculated one from the Open Quantum Materials Database"}, "values": {"r²SCAN_gap_without_the_coupling_eV": 1.88, "r²SCAN_gap_with_the_coupling_eV": 1.87, "valence_top_at": "near k = (0.5, 0, 0)", "conduction_bottom_at": "Γ", "valence_spin_splitting_meV": 0, "valence_spin_splitting_coefficient_α_eV_Å": 0, "conduction_spin_splitting_meV": 0, "conduction_spin_splitting_coefficient_α_eV_Å": 0}, "ground_state": {"method": "r²SCAN+rVV10", "program": "dft", "energy_above_hull_meV_per_atom": 26, "magnetic_order": "none"}, "notes_on_the_results": {"notes": ["Without the coupling, neither edge is a threefold level that lies clear of the other bands, so no split-off energy is given.", "The remaining notes are on the crystal's structure and ground state.", "Another structure of this formula, one from OQMD in space group P-1, lies 26 meV per atom below the crystal."]}, "run_times": {"this_property": ["r²SCAN single point, 2 runs (16 atoms): 15 s (96 k-points) and 17 s (20 k-points) on 4 vCPUs (Intel Xeon).", "r²SCAN single point with band energies, 3 runs (16 atoms, 20 k-points): from 5 s (bands at 47 k-points) to 11 s (bands at 30 k-points) on 16 vCPUs, summing to 27 s.", "r²SCAN+SOC single point with band energies (16 atoms, 20 k-points, with a search for the band edges over many further k-points): 31 s on 16 vCPUs (Intel Xeon).", "Together these used 18 vCPU-minutes."]}}